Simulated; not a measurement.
{"formula": "SrMg2Ir2B", "space_group": "P4/mmm", "property": "electric field gradients and quadrupole couplings", "method": {"name": "r²SCAN", "program": "dft", "known_error": "These runs use's own PAW data, which differ from the ground state's."}, "notes": ["The gradients are for atoms at rest. Vzz is the tensor's principal value of largest size. A coupling is the size of eQVzz/h, for the isotope's tabulated quadrupole moment Q (Stone, IAEA, INDC(NDS)-0833, 2021).", "Spin–orbit coupling is left out, which can move the gradients at and beside Ir. In our tests it moved some heavy elements' by next to nothing, and Bi's in Bi₂Se₃ by over half."], "caution": "Some of these results are doubtful; see the notes after them.", "structure": {"cell": {"a": 4.22, "c": 6.281}, "sites": [["Sr", "1a", 0, 0, 0], ["Mg", "2h", 0.5, 0.5, 0.2492], ["Ir", "2e", 0, 0.5, 0.5], ["B", "1b", 0, 0, 0.5]], "relaxed_in": "r²SCAN", "starting_structure": "a calculated one from the Alexandria database"}, "values": {"sites": {"Sr": {"Vzz_1e21_V_per_m2": -3.17, "asymmetry": 0.0, "isotope": "87Sr", "quadrupole_coupling_size_MHz": 23.4, "highest_NQR_line_MHz": 3.9}, "Mg": {"Vzz_1e21_V_per_m2": -1.6, "asymmetry": 0.0, "isotope": "25Mg", "quadrupole_coupling_size_MHz": 7.69, "highest_NQR_line_MHz": 2.31}, "Ir": {"Vzz_1e21_V_per_m2": -25.0, "asymmetry": 0.91, "Vzz_axis": "at right angles to c (towards a neighbouring B)", "isotope": "191Ir", "quadrupole_coupling_size_MHz": 493, "highest_NQR_line_MHz": 279}, "B": {"Vzz_1e21_V_per_m2": 2.1, "asymmetry": 0.0, "isotope": "11B", "quadrupole_coupling_size_MHz": 2.06, "highest_NQR_line_MHz": 1.03}}}, "ground_state": {"method": "r²SCAN", "program": "dft", "energy_above_hull_meV_per_atom": 85, "magnetic_order": "none"}, "notes_on_the_results": {"notes": ["By Löwdin's projections in the DFT code, Ir's d orbitals hold 8.24 electrons, and dxy + dx²−y² − (dxz + dyz)/2 − dz² is +0.52, with z along the axis of Vzz. These counts move charge from anions to cations, so they compare only between sites with like neighbours, and to about 0.03 electron. A positive imbalance makes Vzz more positive, but uneven p orbitals, which aren't counted, often outweigh it.", "The gradient at Ir is less sure than the known error says.", "At Sr, Mg and B, a coarser mesh of k-points may change the gradient by up to a quarter, or by 0.04 × 10²¹ V/m² where it is small.", "Where the asymmetry is near 1, Vzz's sign and axis say little."]}, "run_times": {"this_property": ["r²SCAN single point with electric field gradients (6 atoms, 3,528 k-points): 83 s on 4 vCPUs (Intel Xeon).", "r²SCAN single point with electric field gradients on a coarser k-mesh as a check (6 atoms, 1,620 k-points): 23 s on 4 vCPUs (Intel Xeon).", "r²SCAN single point (6 atoms, 810 k-points): 10 s on 4 vCPUs (AMD EPYC).", "Together these used 7.7 vCPU-minutes."]}}